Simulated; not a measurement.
{"material": "amorphous HfAl₂O₅", "defect": "Zn in place of Al", "method": "These results are calculated by density functional theory, in the hybrid HSE06 unless a key names another functional. The film is modelled by 6 periodic cells, with no surface, which were chosen from 8 for a low energy and a wide gap. First the learned potential PET-MAD-S 1.6 quenched them from the melt at about 70 K/ps, with springs to keep hot anions from pairing. r²SCAN then aged each by keeping whichever of over 100 local disturbances lowered it, and r²SCAN+rVV10 relaxed it to zero stress. Plain r²SCAN then relaxed its atoms once more. Each site is a random Al atom of a cell. The film only relaxes about the defect, and isn't melted or annealed with it, so an impurity that was there during growth may be bonded otherwise. Our plane-wave PAW DFT code relaxed each charge at fixed volume and spin, first in r²SCAN (500 eV) from distorted starts and from the neighbouring charges' structures, and then in HSE06 (450 eV) from the best of those, at the k-point (¼, ¼, ¼), with Γ too for the band edges. Spin–orbit coupling and zero-point motion are left out. Charged cells have Kumagai and Oba's correction, and vertical levels that of Gake et al., both in our own code, with the film's dielectric constants from perturbation theory in r²SCAN, at Γ in one to three of its cells.", "known_error": "In our tests, mostly on vacancies, H and main-group guests in oxides and nitrides, a site's thermodynamic level in HSE06 moved by 0.05 eV in VASP at the same structures (root mean square), by 0.2 in a cell four times as large, and by 0.2 with 60% more starts, which moved a mean of six sites by 0.1. Most hardly moved, and a few by 1 eV or more. Those starts moved HSE06's vertical levels by 0.4 eV, and formation energies in both HSE06 and r²SCAN by 0.2, apart from two sites in Si₃N₄. Where we compared them, HSE06's gaps of such cells lay from about 1.5 eV under measured ones (SiO₂ and AlN) to about 1 over (Nb₂O₅), so whether a level near an edge is in a real film's gap isn't settled.", "check_against_measurements": "In HSE06, eleven vertical levels in amorphous oxides were 0.9 eV from measured absorption, photoemission and detrapping energies (root mean square), which misses our bar of 0.6, though an absorption also has the attraction that these leave out. The error in a change was 1.2 eV, against 2.1 for predicting none. HSE06's thermodynamic levels in two silicate glasses failed against redox potentials in melts: under 80% of pairs were in order, and changes were worse than predicting none. A melt compensates each charge and these cells don't, and the errors follow the defect's charge, by about 1 eV for each unit.", "definitions": "A level is the Fermi level at which two relaxed charges are equal in energy, whatever barrier lies between them. A vertical level keeps the atoms of its first charge, and has no attraction between electron and hole. Each method's edges are its own highest filled and lowest empty levels of the same cell with nothing added. They can be tail states, and they and the film's own traps can lie on the miscoordinated atoms that a fast quench leaves. U is the level at which a charge gains an electron less that at which it loses one. It is given only at sites where every carrier is on or beside the defect, and the spin on the Zn changes in both steps with no bond between anions made or broken, so its mean needn't be the difference of the mean levels. A carrier counts as spread if under about half of it lies in a sphere of 15 atoms' volume. So small a cell can't hold a shallow, hydrogen-like state. A state with no unpaired electron is spin-restricted. Each method has its own state of each charge, which is the lowest that it found, except that one with a spread carrier has to be 0.7 eV lower to count, and one with a carrier trapped elsewhere 0.5 eV. Charges that weren't tried can be lower, as the film itself can trap further carriers. A bond is any contact within 0.45 Å of the covalent radii's sum that no third atom bridges at over 80°. Formation energies have the Fermi level at the method's own valence edge, and exchange atoms with hcp Zn and fcc Al. They leave out what the glass itself gained, where undoing the defect shows a gain. If the Zn held all the change, its formal valence would be the charge plus 3. An atom's spin or share is that in its Voronoi cell.", "charges_tried": ["0", "−1"], "site": "5 of 6", "place_angstrom": [0.99, 9.96, 5.15], "bonds_of_the_Al_that_was_there_in_r2scan": "O at 1.81, O at 1.82, O at 1.83, O at 1.84, O at 1.93 Å", "the_host_cells_atoms_by_number_of_bonds_in_r2scan": {"Al": {"4": 15, "5": 12, "6": 1}, "Hf": {"5": 1, "6": 10, "7": 3}, "O": {"2": 6, "3": 56, "4": 8}}, "structure_before_relaxing_made_from_the_r2scan_host": {"lattice_angstrom": [[10.618, 0.159, -0.004], [0.159, 11.308, 0.23], [-0.005, 0.229, 10.898]], "positions_angstrom": {"Al1": [2.52, 11.26, 3.13], "Al2": [4.6, 9.72, 4.42], "Al3": [9.24, 10.96, 9.61], "Al4": [4.25, 2.27, 3.97], "Al5": [3.45, 5.4, 7.94], "Al6": [0.37, 10.29, 1.71], "Al7": [7.95, 9.86, 1.03], "Al8": [1.33, 5.86, 6.26], "Al9": [2.02, 4.98, 10.68], "Al10": [8.77, 0.58, 6.3], "Al11": [4.76, 6.37, 10.6], "Al12": [8.96, 1.45, 0.62], "Al13": [5.3, 5.09, 2.77], "Al14": [1.32, 0.73, 10.4], "Al15": [6.18, 1.04, 2.01], "Al16": [0.28, 8.64, 10.12], "Al17": [4.34, 3.21, 1.13], "Al18": [1.11, 1.17, 5.49], "Al19": [1.08, 3.37, 8.15], "Al20": [9.32, 8.65, 3.55], "Al21": [3.36, 9.65, 9.55], "Al22": [10.14, 5.83, 8.77], "Al23": [3.46, 7.29, 4.1], "Al24": [6.49, 0.38, 4.96], "Al25": [2.28, 7.64, 0.85], "Al26": [2.99, 8.5, 6.92], "Al27": [2.62, 1.19, 8.22], "Hf28": [7.99, 7.47, 10.2], "Hf29": [9.93, 8.75, 7.07], "Hf30": [6.82, 5.94, 7.63], "Hf31": [9.13, 1.92, 3.62], "Hf32": [6.51, 9.34, 7.4], "Hf33": [1.32, 2.82, 2.35], "Hf34": [6.52, 7.05, 4.59], "Hf35": [5.72, 0.67, 9.84], "Hf36": [5.57, 2.73, 7.17], "Hf37": [8.48, 2.88, 8.6], "Hf38": [5.12, 9.12, 1.51], "Hf39": [1.18, 5.87, 3.1], "Hf40": [9.1, 4.32, 5.71], "Hf41": [8.8, 5.41, 2.33], "O42": [9.84, 7.03, 2.91], "O43": [-0.4, 8.75, 5.03], "O44": [10.76, 5.18, 5.09], "O45": [4.16, 9.29, 8.01], "O46": [4.97, 4.94, 0.99], "O47": [6.89, 5.74, 3.03], "O48": [3.45, 5.52, 9.72], "O49": [10.42, 11.64, 10.9], "O50": [6.49, 10.65, 1.79], "O51": [8.18, 5.79, 0.59], "O52": [8.33, 10.14, 6.82], "O53": [2.52, 7.51, 2.63], "O54": [5.89, 7.5, 6.52], "O55": [1.64, 2.17, 9.41], "O56": [6.76, 1.24, 6.45], "O57": [10.59, 6.75, 7.27], "O58": [5.05, 4.78, 7.62], "O59": [10.23, 1.65, 1.87], "O60": [4.64, 5.96, 4.13], "O61": [2.31, 4.28, 3.22], "O62": [3.49, 8.68, 5.24], "O63": [6.07, 6.77, 9.51], "O64": [2.81, 6.82, 7.22], "O65": [4.97, 3.37, 2.82], "O66": [10.62, 11.42, 5.97], "O67": [7.7, 8.43, 4.06], "O68": [5.77, 10.23, 5.6], "O69": [8.99, 0.97, 8.14], "O70": [7.84, 5.96, 5.76], "O71": [7.95, 7.96, 8.06], "O72": [8.13, 0.37, 4.42], "O73": [9.1, 2.97, 10.39], "O74": [4.14, 7.57, 0.55], "O75": [10.39, 9.83, 8.73], "O76": [0.83, 8.78, 0.91], "O77": [2.26, -0.05, 4.84], "O78": [2.14, 8.4, 9.92], "O79": [8.38, 5.52, 8.87], "O80": [8.55, 3.84, 3.77], "O81": [9.14, 2.3, 5.74], "O82": [1.06, 10.2, 3.36], "O83": [5.16, 8.28, 3.45], "O84": [6.88, 8.38, 0.8], "O85": [0.81, 4.68, 9.48], "O86": [9.29, 9.92, 2.24], "O87": [1.63, 1.9, 6.98], "O88": [1.64, 6.0, 0.91], "O89": [4.33, 1.43, 8.38], "O90": [7.76, 1.75, 1.97], "O91": [5.18, 1.71, 0.68], "O92": [10.57, 4.48, 2.12], "O93": [4.48, 10.43, 10.74], "O94": [1.75, 0.12, 1.15], "O95": [4.0, 10.35, 2.89], "O96": [7.82, 0.41, 10.65], "O97": [10.08, 7.26, 9.83], "O98": [0.55, 2.11, 4.11], "O99": [2.31, 11.07, 9.36], "O100": [10.04, 3.94, 7.63], "O101": [2.12, 4.47, 7.22], "O102": [8.93, 9.39, 10.57], "O103": [7.35, 3.9, 7.08], "O104": [2.63, 3.32, 0.68], "O105": [5.53, 1.03, 3.66], "O106": [4.38, 2.61, 5.63], "O107": [2.01, 6.57, 4.81], "O108": [2.95, 1.66, 2.95], "O109": [6.58, 10.49, 9.0], "O110": [6.56, 2.34, 9.05], "O111": [1.36, 9.09, 6.71], "Zn112": [0.99, 9.96, 5.15]}}, "gap_in_hse06_ev": 5.74, "gap_in_r2scan_ev": 4.64, "levels": [{"charges": "0/−1", "above_valence_edge_in_hse06_ev": 0.96, "below_conduction_edge_in_hse06_ev": 4.78, "above_valence_edge_in_r2scan_ev": 0.4, "notes_on_hse06": ["Here the spin changes on the atoms beside the Zn, and hardly on the Zn itself."]}], "vertical_levels": [{"from_charge": "0", "to_charge": "−1", "above_valence_edge_in_hse06_ev": 2.51, "below_conduction_edge_in_hse06_ev": 3.23}, {"from_charge": "−1", "to_charge": "0", "above_valence_edge_in_hse06_ev": -0.03, "below_conduction_edge_in_hse06_ev": 5.77, "notes_on_hse06": ["Here it lies within the valence band."]}], "states_in_hse06": [{"charge": "0", "unpaired_electrons": 1, "carriers": "on or beside the defect", "lowest_of_the_charges_tried_at_fermi_levels": "below 0.96 eV", "formation_energy_in_r2scan_ev": 5.94, "bonds_of_the_added_Zn": "O at 1.90, O at 1.94, O at 2.00, O at 2.16, O at 2.28 Å", "atoms_with_most_spin": [{"atom": "O111", "spin": 0.68, "from_the_added_atom_angstrom": 2.2, "bonds": "Al at 1.83, Zn at 2.16, Hf at 2.18 Å"}, {"atom": "O75", "spin": 0.21, "from_the_added_atom_angstrom": 3.9, "bonds": "Al at 1.82, Al at 1.91, Hf at 2.08 Å"}], "other_minima": [{"uncorrected_energy_over_this_in_hse06_ev": -0.07, "unpaired_electrons": 1, "carriers": "some trapped elsewhere in the film"}], "unpaired_electrons_tried_in_either_method": [1], "starts": {"HSE06": 3, "r²SCAN": 8}, "largest_force_ev_per_angstrom": 0.019, "relaxed_positions_of_atoms_that_moved_over_0.15_angstrom": {"Al1": [2.6, 11.42, 2.84], "Al2": [4.31, 10.1, 4.53], "Al4": [4.15, 2.02, 4.06], "Al10": [8.95, 0.54, 6.26], "Al13": [5.17, 5.01, 2.89], "Al17": [4.14, 3.04, 1.38], "Al18": [1.34, 1.13, 5.37], "Al23": [3.39, 7.46, 4.13], "Hf29": [9.75, 8.63, 7.09], "Hf33": [1.25, 2.95, 2.27], "O43": [-0.54, 8.57, 5.1], "O46": [4.81, 4.84, 1.12], "O62": [3.14, 8.95, 5.3], "O65": [4.95, 3.29, 3.01], "O66": [10.83, 11.45, 5.95], "O67": [7.58, 8.44, 3.94], "O77": [2.9, 0.39, 4.61], "O82": [1.16, 10.46, 3.28], "O83": [4.96, 8.44, 3.67], "O94": [1.78, 0.1, 0.95], "O98": [0.68, 2.06, 4.03], "O108": [3.06, 1.82, 2.57], "O111": [1.25, 9.0, 7.05], "Zn112": [1.02, 9.72, 5.02]}}, {"charge": "−1", "unpaired_electrons": 0, "lowest_of_the_charges_tried_at_fermi_levels": "above 0.96 eV", "formation_energy_in_r2scan_ev": 6.34, "correction_included_in_hse06_ev": 0.05, "bonds_of_the_added_Zn": "O at 1.89, O at 1.97, O at 1.98, O at 2.03 Å", "unpaired_electrons_tried_in_either_method": [0], "starts": {"HSE06": 1, "r²SCAN": 7}, "largest_force_ev_per_angstrom": 0.036, "relaxed_positions_of_atoms_that_moved_over_0.15_angstrom": {"Al1": [2.61, 11.4, 2.9], "Al2": [4.52, 9.9, 4.41], "Al4": [4.09, 1.97, 4.07], "Al10": [8.92, 0.56, 6.3], "Al11": [4.76, 6.24, 10.7], "Al13": [5.17, 4.95, 2.88], "Al17": [4.12, 3.0, 1.38], "Al18": [1.3, 1.16, 5.38], "Hf33": [1.24, 2.92, 2.27], "O43": [-0.59, 8.58, 5.07], "O46": [4.8, 4.81, 1.11], "O47": [6.79, 5.64, 3.08], "O62": [3.35, 8.87, 5.22], "O65": [4.93, 3.24, 3.01], "O66": [10.79, 11.49, 5.96], "O67": [7.59, 8.36, 3.86], "O77": [2.84, 0.5, 4.59], "O82": [1.16, 10.44, 3.31], "O94": [1.77, 0.08, 0.98], "O105": [5.51, 0.86, 3.69], "O108": [3.06, 1.8, 2.53], "O111": [1.32, 8.98, 6.87], "Zn112": [1.02, 9.72, 5.06]}}]}